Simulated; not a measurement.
{"formula": "Ca3WO6", "space_group": "P2_1/c", "property": "point defect", "of": {"defect": "interstitial Ca"}, "method": {"name": "HSE06 supercell at one k-point, with the atoms relaxed from where r²SCAN left them after a search in PBEsol, and corrected for its size, with r²SCAN's changes of energy in a larger supercell of 200 atoms", "program": "VASP 6.6.1, with our DFT code for the band gap and the permittivities, and pydefect 0.10.1 for the correction", "known_error": "This sort of defect wasn't checked systematically, but donors' levels deeper than 0.1 eV were 0.3 eV from measured ones on average, and anion vacancies' 0.5 eV; those tests had no larger supercell and no relaxation in the hybrid."}, "notes": ["Charges from +2 to 0 were calculated, in a supercell of 80 atoms whose images lie 11.1 Å apart. There, at one mean-value k-point, away from Γ, VASP relaxed 27 defect structures with PBEsol, and then, with r²SCAN, the best at each charge that the defect held. A relaxation stops, often at its first step in the second functional, once it is predicted to gain under 4 meV more in the first or 8 meV in the second, and that gain is counted. One that runs out of steps may have up to 50 meV left. The size correction (after Kumagai and Oba) uses a static permittivity of 19 to 33 by axis.", "Only its likeliest places were calculated, so a lower one may have been missed. Only the nearest neighbours are listed, so longer bonds may be left out.", "In such a compound of W, HSE06's gap may be too wide as well as too narrow, and the levels' depths err with it.", "The remaining notes are on the crystal's structure and ground state.", "A real form can lie above another if it is made at high pressure or temperature. DFT can also misrank two forms, as r²SCAN puts rutile above anatase, and hcp Co above bcc.", "In a wide-gap oxide of Ti, V, Nb, Ta, Mo or W, the gap in r²SCAN is typically 0 to 15% below the measured edge of absorption, by our tests."], "caution": "Some of these results are doubtful; see the notes after them.", "values": {"host_band_gap_eV": 4.74, "stable_charges": [2, 1, 0], "further_charges_may_be_stable": true, "transition_levels": [{"charges": "+2/+1", "above_valence_band_eV": 4.04, "below_conduction_band_eV": 0.7}, {"charges": "+1/0", "above_valence_band_eV": null, "below_conduction_band_eV": null}], "capture_of_a_carrier": {"charge_before": 1, "captures": "hole", "zero_phonon_line_eV": 4.04, "relaxation_energy_eV": 1.04, "mean_phonon_energy_meV": 78, "huang_rhys_factor": 13.2, "classical_barrier_to_nonradiative_capture_eV": 2.17, "emission_peak_if_radiative_eV": 3.0, "emission_width_at_300_K_eV": 0.7}}, "structure": {"cell": {"a": 5.527, "b": 5.814, "c": 9.693, "beta": 124.47}, "sites": [["Ca", "2a", 0, 0, 0], ["Ca", "4e", 0.2265, 0.0586, 0.7431], ["W", "2d", 0.5, 0, 0.5], ["O", "4e", 0.1658, 0.1755, 0.4496], ["O", "4e", 0.2609, 0.7251, 0.4279], ["O", "4e", 0.3912, 0.0545, 0.2753]], "relaxed_in": "r²SCAN", "starting_structure": "a measured one from the Crystallography Open Database"}, "ground_state": {"method": "r²SCAN", "program": "our DFT code", "energy_above_hull_meV_per_atom": 8, "magnetic_order": "none"}, "notes_on_the_results": {"notes": ["VASP then relaxed the perfect cell and four of the defect's structures in HSE06, on the same lattice. The perfect cell's atoms moved by up to 0.01 Å, which gained 0.07 eV, and the defect's structures were given the same moves beforehand. The valence-band top is the perfect cell's highest level, moved by r²SCAN's step from its k-point to the true top. The gap of 4.74 eV is HSE06's by our DFT code on r²SCAN's structure, plus the 0.06 eV by which relaxing widened it at the cell's k-point. These values leave out spin–orbit coupling, which narrows the ground state's gap by 0.07 eV.", "With r²SCAN, VASP also relaxed the states that are stable or nearly so in a larger supercell, of 200 atoms whose images lie 14.8 Å apart, and corrected them likewise. That changed their energies by −0.39 eV at +2 and −0.29 eV at +1. HSE06 wasn't run in that cell, and its energies at those charges are given the same changes. A still larger cell might move a level by up to as much again, either way.", "As the Fermi level rises through the gap, the defect's charge goes from +2 to +1, then 0. (+2/+1) lies 4.04 eV above the valence-band top and 0.70 eV below the conduction-band bottom. (+1/0) isn't settled: at a charge of 0, a further electron may well be held like the one before it, but this method can't show by how much. It isn't known whether the defect can turn negative.", "Counting from the valence-band top, the study from r²SCAN's energies, in HSE06's gap of 4.68 eV on r²SCAN's structure, has (+2/+1) at 3.70 eV; (+1/0) not settled. That study's energy at a charge of +1 isn't plain r²SCAN's, whose self-interaction tends to spread a carrier. The trapped electron's energy is taken from its orbital, as calculated in the same structure without that carrier.", "At a charge of +2, it has 5 O at 2.11 to 2.36 Å, and one Ca atom has moved 1.2 Å away from it. At a charge of +1, with one unpaired electron and 82% of the atoms' spin on one W, it has 5 O at 2.12 to 2.38 Å, and one Ca atom has moved 1.2 Å away from it.", "At a charge of 0 the run of a structure that isn't among the stable ones in r²SCAN didn't finish soundly, and is left out.", "The defect's own relaxation in HSE06 gained 0.05 eV at +2 and 0.03 eV at +1. With self-interaction taken out, the study in r²SCAN traps an electron 0.98 eV from the conduction-band bottom, at a charge of +1. Methods can differ by half an eV or more on such a carrier, even on one structure.", "At a charge of +1 the defect can capture a hole from the valence-band top, which frees 4.04 eV. The atoms then move, by 2.0 amu^½ Å in mass-weighted distance, and give 1.04 eV to phonons, so the emission peaks at 3.00 eV. Of that relaxation, 0.29 eV is the correction for the cell's size, mostly for the ions' polarisation beyond it. The motion and its forces are only those within the cell. By the forces that set off that motion, the phonons' mean energy is 78 meV, and so the Huang–Rhys factor is 13. That makes the band 0.67 eV wide at half its height in the cold, and 0.70 eV at 300 K. The two states' parabolas cross 2.2 eV up, which is the classical barrier to capture without light. Any error in HSE06's gap passes into these energies. Stiff modes rule the phonons' mean energy, so the Huang–Rhys factor is a lower bound. In our one test, HSE06 put the emission of C in GaN 0.6 eV too low.", "The remaining notes are on the crystal's structure and ground state.", "The crystal lies 8 meV per atom above another structure of this formula, one from the Materials Project in space group R-3."]}, "run_times": {"this_property": ["Our DFT code, r²SCAN single point (20 atoms, 36 k-points): 11 s on 4 vCPUs (Intel Xeon Platinum 8488C).", "Our DFT code, HSE06 single point with band energies (20 atoms, 24 k-points, bands at 6 k-points): 92 s on 16 vCPUs (Intel Xeon).", "Our DFT code, r²SCAN single point with band energies (20 atoms, 72 k-points, bands at 4 k-points): 17 s on 4 vCPUs (Intel Xeon).", "Our DFT code, r²SCAN DFPT Γ-point phonons, permittivity and Born charges with their ground state (20 atoms, 36 k-points, further k-points of its own for the field's response): 55 s on 16 vCPUs (AMD EPYC).", "pydefect, finite-size charge corrections, 33 runs: 1 to 3 s each on 4 vCPUs, summing to 73 s.", "Its runs, timed or not, include those on the perfect crystal, and the semilocal search for the defect's structures."]}}